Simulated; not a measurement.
{"formula": "Sr4SbAsN", "space_group": "Cmcm", "property": "band gap", "method": {"name": "HSE06, without phonons or spin–orbit coupling", "program": "dft", "known_error": "In our tests HSE06 left no gap in two magnets that are measured to have one of about 1 eV or more."}, "notes": ["The calculation keeps the crystal's symmetry, so it could miss a gap that needs orbitals or charges to order, or atoms to pair.", "The remaining notes are on the crystal's structure and ground state.", "r²SCAN+rVV10 can give a metal moments that are too large, or that the real one lacks, and can choose the wrong order."], "caution": "The crystal's structure or ground state is in some doubt; see the notes after the results.", "structure": {"cell": {"a": 7.024, "b": 16.644, "c": 7.036}, "sites": [["Sr", "4c", 0, 0.0779, 0.25], ["Sr", "4c", 0, 0.4133, 0.25], ["Sr", "8d", 0.25, 0.25, 0], ["Sb", "4c", 0, 0.6097, 0.25], ["As", "4c", 0, 0.884, 0.25], ["N", "4c", 0, 0.2502, 0.25]], "relaxed_in": "r²SCAN+rVV10", "starting_structure": "a calculated one from the Alexandria database"}, "values": {"band_gap_eV": 0.0, "sizes_of_the_largest_moments_within_atomic_spheres_μB": {"N": 0.43}}, "ground_state": {"method": "r²SCAN+rVV10", "program": "dft", "energy_above_hull_meV_per_atom": 99, "band_gap_eV": 0.0, "band_gap_with_spin_orbit_eV": 0.0, "magnetic_order": "ferromagnetic", "kind_of_order_is_decided_in_this_method": false}, "notes_on_the_results": {"notes": ["Neither spin has a gap at the Fermi level in HSE06.", "The remaining notes are on the crystal's structure and ground state.", "The magnetic order is undecided, since the lowest states are too close to rank with confidence."]}, "run_times": {"this_property": ["HSE06 single point with band energies (14 atoms, 36 k-points, bands at 8 k-points, spin-polarised): 2.4 min on 16 vCPUs (Intel Xeon)."]}}